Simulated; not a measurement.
{"formula": "ZnTe", "space_group": "P6_3mc", "property": "point defect", "of": {"defect": "interstitial Zn"}, "method": {"name": "r²SCAN+rVV10 supercell at one k-point, searched from several starting structures in PBEsol, corrected for its size, and set against HSE06's band edges", "program": "VASP 6.6.1, with our DFT code for the band edges and the permittivity, and pydefect 0.10.1 for the correction", "known_error": "This sort of defect wasn't checked systematically, but donors' levels deeper than 0.1 eV were 0.4 eV from measured ones on average, and anion vacancies' 0.6 eV; formation energies were 0.5 eV off for Schottky and Frenkel pairs, nearly all in halides, and a like calculation of neutral oxygen vacancies was 0.8 eV off."}, "notes": ["Charges from +2 to −2 were calculated, in a supercell of 48 atoms whose images lie 11.1 Å apart. There, at one mean-value k-point, away from Γ, VASP relaxed 15 defect structures with PBEsol, and then, with r²SCAN+rVV10, the best at each charge that the defect held. A relaxation stops, often at its first step in the second functional, once it is predicted to gain under 4 meV more in the first or 8 meV in the second, and that gain is counted. One that runs out of steps may have up to 50 meV left. The size correction (after Kumagai and Oba) uses a static permittivity of 9.8 to 10.3 by axis.", "The remaining notes are on the crystal's structure and ground state.", "A real form can lie above another if it is made at high pressure or temperature. DFT can also misrank two forms, as r²SCAN puts rutile above anatase, and hcp Co above bcc.", "The gap in r²SCAN+rVV10 is typically 20 to 30% too narrow, by our tests.", "With spin–orbit coupling a gap in r²SCAN+rVV10 is usually too narrow, so it needn't be nearer the real one than the gap without."], "caution": "Some of these results are doubtful; see the notes after them.", "structure": {"cell": {"a": 4.288, "c": 7.065}, "sites": [["Zn", "2b", "1/3", "2/3", 0], ["Te", "2b", "1/3", "2/3", 0.3732]], "relaxed_in": "r²SCAN+rVV10", "starting_structure": "a measured one from the Crystallography Open Database"}, "values": {"host_band_gap_eV": 2.34, "stable_charges": [2, 1, 0], "transition_levels": [{"charges": "+2/+1", "above_valence_band_eV": 0.59, "below_conduction_band_eV": 1.75}, {"charges": "+1/0", "above_valence_band_eV": 1.01, "below_conduction_band_eV": 1.34}], "formation_energy_with_fermi_level_at_valence_band_top_eV": {"+2": 0.51, "+1": 1.1, "0": 2.11, "-1": 5.05, "-2": 7.1}, "formation_energy_with_fermi_level_in_mid_gap_eV": 2.11, "growth_for_these_energies": {"favours_the_defect": "most", "chemical_potentials_from_elements_at_0_K_eV": {"Zn": 0.0}, "in_equilibrium_with": ["elemental Zn"]}, "opposite_growth": {"chemical_potentials_from_elements_at_0_K_eV": {"Zn": -1.06}, "in_equilibrium_with": ["elemental Te"], "adds_to_formation_energy_eV": 1.06}, "unpaired_electrons": {"+2": 0, "+1": 1, "0": 0}, "capture_of_a_carrier": {"charge_before": 1, "captures": "electron", "zero_phonon_line_eV": 1.34, "relaxation_energy_eV": 0.17, "mean_phonon_energy_meV": 17, "huang_rhys_factor": 10.0, "classical_barrier_to_nonradiative_capture_eV": 2.07, "emission_peak_if_radiative_eV": 1.17, "emission_width_at_300_K_eV": 0.22}}, "ground_state": {"method": "r²SCAN+rVV10", "program": "our DFT code", "energy_above_hull_meV_per_atom": 6, "magnetic_order": "none"}, "notes_on_the_results": {"notes": ["Aligned by the mean electrostatic potential, HSE06's valence-band top lies 0.25 eV below r²SCAN+rVV10's, and its conduction-band bottom 0.22 eV above r²SCAN+rVV10's, whose gap is 1.88 eV with the supercell's settings. These values leave out spin–orbit coupling, which narrows the ground state's gap by 0.28 eV. Unless it is said below, a deep level stays put while those edges move, so its depth changes by that edge's shift.", "No negative state was found to be stable in the gap (though the crossing (0/−2) lies only 0.15 eV inside the conduction band).", "At a charge of +2, it has 3 Te at 2.58 Å and 3 Zn at 2.75 Å. At a charge of +1, with one unpaired electron and 44% of the atoms' spin on one Zn, it has 3 Zn at 2.76 to 2.80 Å and 6 Te at 2.87 to 3.24 Å. At a charge of 0, it has 3 Zn at 2.68 to 2.74 Å and 3 Te at 2.94 to 3.00 Å.", "At a charge of −2 it or the atoms near it can rearrange, but the best such structure that was found misses being stable by 0.31 eV where it comes nearest: it has 3 Zn at 2.30 to 2.73 Å and 1 Te at 2.69 Å, and one Zn atom has moved 1.6 Å towards it.", "At a charge of +1 the defect can capture an electron from the conduction-band bottom, which frees 1.34 eV. The atoms then move, by 3.0 amu^½ Å in mass-weighted distance, and give 0.17 eV to phonons, so the emission peaks at 1.17 eV. Of that relaxation, 0.05 eV is the correction for the cell's size, mostly for the ions' polarisation beyond it. The motion and its forces are only those within the cell. By the forces that set off that motion, the phonons' mean energy is 17 meV, and so the Huang–Rhys factor is 10.0. That makes the band 0.12 eV wide at half its height in the cold, and 0.22 eV at 300 K. The two states' parabolas cross 2.1 eV up, which is the classical barrier to capture without light. Any error in HSE06's gap passes into these energies. Stiff modes rule the phonons' mean energy, so the Huang–Rhys factor is a lower bound. In our tests in GaN, this method's emission peaks were 0.15 to 0.9 eV too low.", "At a charge of −1, where it isn't stable, the last carriers may be the band's own, which only so small a cell holds near the defect. Each charge's spin was chosen at a k-point that splits degenerate levels, and in PBEsol unless another came close there, so a higher one may be the true one. Only the nearest neighbours are listed, so longer bonds may be left out.", "The remaining notes are on the crystal's structure and ground state.", "The crystal lies 6 meV per atom above another structure of this formula, a measured one (COD 1540181) in space group F-43m."]}, "run_times": {"this_property": ["Our DFT code, r²SCAN single point, 2 runs (4 atoms): 5 s (108 k-points) and 8 s (486 k-points) on 4 vCPUs (AMD EPYC).", "Our DFT code, r²SCAN single point with band energies, 3 runs (4 atoms): from 5 s (108 k-points, bands at 3 k-points) to 9 s (108 k-points, bands at 64 k-points) on 4 vCPUs (AMD EPYC), summing to 21 s.", "Our DFT code, HSE06 single point with band energies (4 atoms, 108 k-points, bands at 2 k-points): 36 s on 16 vCPUs (AMD EPYC).", "Our DFT code, r²SCAN DFPT Γ-point phonons, permittivity and Born charges with their ground state (4 atoms, 196 k-points, 600-point k-mesh for the density and further k-points of its own for the field's response): 79 s on 4 vCPUs (AMD EPYC).", "pydefect, finite-size charge corrections, 17 runs: 2 to 3 s each on 4 vCPUs (AMD EPYC), summing to 43 s.", "Its runs, timed or not, include those on the perfect crystal, and any on an element, but not those behind its hull of competing phases."]}}